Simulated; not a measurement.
{"formula": "La4BiSb2N2", "space_group": "C2/m", "property": "orbital make-up of the electronic states", "method": {"name": "r²SCAN+rVV10, with Löwdin's projections of the states", "program": "our DFT code", "known_error": "In our tests on 61 crystals, our DFT code and VASP agreed within 0.05 eV on a centre and 1 point on a share nine times in ten, but another choice of orbitals often changes a share by 10 to 60% of itself, and typically moves a centre by 0.1 eV, or by 0.3 for an early metal's d and 0.7 for a metal's p."}, "notes": ["Our DFT code projects the states on free atoms' orbitals, made orthogonal by Löwdin's method, and our own script averages over energy, so counts and shares are approximate.", "A shell's centre is the mean energy of the middle 80% of its filled states, over all its element's atoms, and its marks are the means around their 10% and 90% points. Its count includes its share of the bonds, so a formally empty shell has one too.", "What a shell has below the lowest energy that is counted, as in the 2s bands of N, O and F, is left out, so its count can be short.", "Energies are from the Fermi level, and states are counted down to −12 eV, or −17 for Bi 6s and Sb 5s. A shell may have gaps between its marks, so its centre is a mean and needn't be a level. Weight in a distant band can pull a mark far out, and the centre too.", "Densities of states are of both spins, and are converged to about 5%, except beside narrow peaks and in dips. Those at the Fermi level are averaged over about 0.1 eV, so beside a steep edge they take in its tail.", "The rest of the states lies in shells that aren't named, such as most elements' outer s, or in no orbital, as between the atoms. Most metals' empty p shells aren't projected on, so their neighbours' counts and shares take in part of that weight.", "The d shell of La is wide enough to take in part of the neighbours' states, so its weight in the filled states and at the Fermi level can be too high.", "The f shell of La is empty in the free atom, so its count is mixed in from other states, and its weight in the filled states and at the Fermi level depends much on the projection.", "These states are calculated without spin–orbit coupling, which would split Bi 6p and Sb 5p."], "values": {"filled_shells": {"La 5d": {"electrons_per_atom": 1.8, "centre_eV": -2.53, "lower_mark_eV": -8.0, "upper_mark_eV": -0.9}, "La 4f": {"electrons_per_atom": 0.2, "centre_eV": -1.66, "lower_mark_eV": -4.5, "upper_mark_eV": -0.5}, "Bi 6s": {"electrons_per_atom": 1.7, "centre_eV": -10.55, "lower_mark_eV": -10.9, "upper_mark_eV": -7.4}, "Bi 6p": {"electrons_per_atom": 3.3, "centre_eV": -1.99, "lower_mark_eV": -3.6, "upper_mark_eV": -0.6}, "Sb 5s": {"electrons_per_atom": 1.6, "centre_eV": -8.4, "lower_mark_eV": -9.1, "upper_mark_eV": -7.1}, "Sb 5p": {"electrons_per_atom": 3.7, "centre_eV": -1.53, "lower_mark_eV": -3.0, "upper_mark_eV": -0.5}, "N 2p": {"electrons_per_atom": 3.8, "centre_eV": -2.27, "lower_mark_eV": -2.9, "upper_mark_eV": -1.3}}, "states_at_the_fermi_level_per_eV_per_atom": 0.18, "mean_states_per_eV_per_atom_in_ranges_from_the_fermi_level": {"−1.5 to 0 eV": 0.62, "−0.3 to 0 eV": 0.21, "0 to 0.3 eV": 0.2, "0 to 1.5 eV": 0.24}, "shares_at_the_fermi_level_percent": {"Sb 5p": 47, "La 5d": 26, "Bi 6p": 15, "La 4f": 6, "N 2p": 2, "Sb 5s": 1, "the rest": 4}, "states_at_the_fermi_level_per_eV_per_atom_of_its_element": {"La 5d": 0.1, "La 4f": 0.023, "Bi 6s": 0.005, "Bi 6p": 0.24, "Sb 5s": 0.005, "Sb 5p": 0.38, "N 2p": 0.02}}, "structure": {"cell": {"a": 17.94, "b": 4.098, "c": 7.549, "beta": 113.26}, "sites": [["La", "4i", 0.2234, 0, 0.2757], ["La", "4i", 0.4416, 0, 0.6272], ["Bi", "2a", 0, 0, 0], ["Sb", "4i", 0.1192, 0, 0.7691], ["N", "4i", 0.3176, 0, 0.6153]], "relaxed_in": "r²SCAN+rVV10", "starting_structure": "a calculated one from the Alexandria database"}, "ground_state": {"method": "r²SCAN+rVV10", "program": "our DFT code", "energy_above_hull_meV_per_atom": 89, "magnetic_order": "none"}, "notes_on_the_results": {"notes": ["Within 1.5 eV of the Fermi level the density of states, per eV and atom and averaged over about 0.1 eV, is highest (0.89) at −0.60 eV. Within 1.5 eV of the Fermi level it is lowest (0.073) at +0.70 eV."]}, "run_times": {"this_property": ["Our DFT code, r²SCAN+rVV10 single point with density of states (9 atoms, 405 k-points, 2,890-point k-mesh for the density of states): 87 s on 16 vCPUs (AMD EPYC)."]}}